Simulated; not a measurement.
{"formula": "SrCaCuF6", "space_group": "C2/c", "property": "Bader charges", "method": {"name": "r²SCAN+U (U = 3 eV on Cu), with Bader's analysis of the density", "program": "our DFT code", "known_error": "In our tests on over 100 crystals, our DFT code's and VASP's mean charges of an element differed by 0.01 e in the median, and by about 0.3 e at most, in perchlorates, where our DFT code's match a calculation with all the electrons."}, "notes": ["A Bader charge is not an oxidation state: in a salt it's usually smaller, and in an alloy it also counts how the atoms share the space.", "Our own script averages the atoms' charges, and gives any maximum of the density on a bond between two like atoms of a non-metal or metalloid to those atoms.", "The remaining notes are on the crystal's structure and ground state.", "In our tests on five chlorides and bromides, the gap in r²SCAN with a U was up to 1.5 eV too narrow. We have tested no fluoride, whose gap may be several eV too narrow.", "r²SCAN+U can choose the wrong magnetic order, or give one to a crystal that really has none.", "With a U, an order of the d orbitals can distort a crystal far more than it really does."], "caution": "The crystal's structure or ground state is in some doubt; see the notes after the results.", "structure": {"cell": {"a": 5.478, "b": 9.878, "c": 10.265, "beta": 91.49}, "sites": [["Sr", "4a", 0, 0, 0], ["Ca", "4e", 0, 0.3345, 0.25], ["Cu", "4e", 0, 0.6633, 0.25], ["F", "8f", 0.1464, 0.4925, 0.6371], ["F", "8f", 0.1518, 0.1845, 0.6349], ["F", "8f", 0.2055, 0.1659, 0.1468]], "relaxed_in": "r²SCAN+U (U = 3 eV on Cu)", "starting_structure": "a calculated one from the Alexandria database"}, "values": {"mean_charges_e": {"Sr": 1.75, "Ca": 1.67, "Cu": 1.45, "F": -0.81}, "mean_basin_volumes_Å3": {"Sr": 17.8, "Ca": 11.7, "Cu": 8.8, "F": 16.6}}, "ground_state": {"method": "r²SCAN+U", "program": "our DFT code", "energy_above_hull_meV_per_atom": 96, "magnetic_order": "ferromagnetic", "kind_of_order_is_decided_in_this_method": false}, "notes_on_the_results": {"notes": ["The remaining notes are on the crystal's structure and ground state.", "The crystal's relaxation began in space group P-31c with 18 atoms in the primitive cell, and didn't keep that symmetry.", "The magnetic order is undecided, since the lowest states are too close to rank with confidence.", "The gap depends on the order: in r²SCAN+U and on the same k-points, another state, with opposed spins and no net moment, has a gap that is 0.09 eV wider."]}, "run_times": {"this_property": ["Our DFT code, r²SCAN+U single point with Bader charges (18 atoms, 144 k-points, spin-polarised): 37 s on 16 vCPUs (AMD EPYC)."]}}